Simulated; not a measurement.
{"formula": "Sr2NiV11O22", "space_group": "Pm", "property": "orbital make-up of the electronic states", "method": {"name": "r²SCAN+U (U = 2.4 eV on Ni and 1 eV on V), with Löwdin's projections of the states", "program": "our DFT code", "known_error": "In our tests on eleven compounds of Cr to Ni, VASP's U, which acts on other orbitals than our DFT code's, gave the d states 1 to 9 points more of the valence edge, in one made the lowest empty state another band's, and moved the d states' centre up by up to 0.4 eV and the anion's p down by up to 0.6 in the five where those were compared, while another choice of orbitals often changes a share by 10 to 60% of itself."}, "notes": ["Our DFT code projects the states on free atoms' orbitals, made orthogonal by Löwdin's method, and our own script averages over energy, so counts and shares are approximate.", "A shell's centre is the mean energy of the middle 80% of its filled states, over all its element's atoms, and its marks are the means around their 10% and 90% points. Its count includes its share of the bonds, so a formally empty shell has one too.", "What a shell has below the lowest energy that is counted, as in the 2s bands of N, O and F, is left out, so its count can be short.", "Energies are from the valence-band top, and states are counted down to −12 eV. A shell may have gaps between its marks, so its centre is a mean and needn't be a level. Weight in a distant band can pull a mark far out, and the centre too.", "The U lowers the filled states of the shell that it acts on and raises the empty ones, so these figures depend on its size.", "The shares of the highest filled and the lowest empty state are means over any states that are degenerate with them. Those within 0.3 eV can differ, since a flatter band nearby can outweigh that state.", "The rest of the states lies in shells that aren't named, such as most elements' outer s, or in no orbital, as between the atoms. Most metals' empty p shells aren't projected on, so their neighbours' counts and shares take in part of that weight.", "The empty d shell of Sr is projected on for the shares, and not for the counts.", "The d shell of Sr is wide enough to take in part of the neighbours' states, so its weight in the filled states can be too high.", "The remaining notes are on the crystal's structure and ground state.", "In our tests on oxides, the gap in r²SCAN with a U missed measured ones by 0.5 eV on average, and was about as often too wide as too narrow.", "r²SCAN+U can choose the wrong magnetic order, or give one to a crystal that really has none.", "With a U, an order of the d orbitals can distort a crystal far more than it really does."], "caution": "The crystal's structure or ground state is in some doubt; see the notes after the results.", "structure": {"cell": {"a": 5.72, "b": 13.089, "c": 5.831, "beta": 119.18}, "sites": [["Sr", "1a", 0, 0, 0], ["Sr", "1b", 0.3117, 0.5, 0.6492], ["Ni", "1a", 0.3214, 0, 0.6603], ["V", "1b", 0.9793, 0.5, 0.9794], ["V", "2c", 0.148, 0.2513, 0.3162], ["V", "2c", 0.1509, 0.2494, 0.8178], ["V", "2c", 0.6458, 0.2514, 0.8145], ["V", "2c", 0.6492, 0.3946, 0.3217], ["V", "2c", 0.6554, 0.1002, 0.3152], ["O", "1a", 0.4943, 0, 0.4439], ["O", "1a", 0.5053, 0, 0.0309], ["O", "1a", 0.9401, 0, 0.4491], ["O", "1b", 0.3485, 0.5, 0.1705], ["O", "1b", 0.8058, 0.5, 0.1704], ["O", "1b", 0.8106, 0.5, 0.6359], ["O", "2c", 0.3045, 0.1705, 0.1429], ["O", "2c", 0.3075, 0.1658, 0.6562], ["O", "2c", 0.4639, 0.3328, 0.9627], ["O", "2c", 0.4722, 0.3337, 0.493], ["O", "2c", 0.8054, 0.1696, 0.1433], ["O", "2c", 0.822, 0.1671, 0.6652], ["O", "2c", 0.9841, 0.3417, 0.9777], ["O", "2c", 0.9935, 0.3315, 0.4941]], "relaxed_in": "r²SCAN+U (U = 2.4 eV on Ni and 1 eV on V)", "starting_structure": "a calculated one from the Materials Project"}, "values": {"filled_shells": {"Ni 3d": {"electrons_per_atom": 8.2, "centre_eV": -4.03, "lower_mark_eV": -6.6, "upper_mark_eV": -1.9}, "V 3d": {"electrons_per_atom": 3.0, "centre_eV": -3.3, "lower_mark_eV": -6.5, "upper_mark_eV": -0.4}, "O 2p": {"electrons_per_atom": 5.0, "centre_eV": -4.57, "lower_mark_eV": -6.5, "upper_mark_eV": -2.6}}, "shares_within_0.3_eV_of_the_valence_band_top_percent": {"V 3d": 75, "O 2p": 22, "the rest": 2}, "shares_within_0.3_eV_of_the_conduction_band_bottom_percent": {"V 3d": 82, "O 2p": 14, "Ni 3d": 1, "the rest": 2}, "shares_of_the_highest_filled_state_percent": {"V 3d": 70, "O 2p": 27, "Ni 3d": 1, "the rest": 2}, "shares_of_the_lowest_empty_state_percent": {"V 3d": 88, "O 2p": 10, "the rest": 2}, "other_spins_edge_below_the_valence_band_top_eV": 0.06, "other_spins_edge_above_the_conduction_band_bottom_eV": 0.65, "top_and_bottom_have_opposite_spins": false}, "ground_state": {"method": "r²SCAN+U", "program": "our DFT code", "energy_above_hull_meV_per_atom": 29, "magnetic_order": "ferrimagnetic"}, "notes_on_the_results": {"notes": ["The remaining notes are on the crystal's structure and ground state.", "The crystal's relaxation began in space group Amm2 with 36 atoms in the primitive cell, and didn't keep that symmetry.", "The lowest calculated mixture of competing phases rests on the fitted energy of Ni, with which that metal's compounds are usually off by 0.1 eV for each of its atoms, and seldom by over 0.3. Alloys and other metal-rich compounds of Ni are left out in r²SCAN+U, and one of them might lower the mixture.", "The electrons with a U may settle in several states, and this is the lowest that a search found in this cell."]}, "run_times": {"this_property": ["Our DFT code, r²SCAN+U single point with density of states, 2 runs (36 atoms, 108 k-points, 605-point k-mesh for the density of states, spin-polarised): 14 to 18 min each on 16 vCPUs (AMD EPYC).", "Of these, the runs added for the analysis of the shells (methods run: r²SCAN+U) used 3.8 vCPU-hours.", "Of these, the runs added for the analysis of the band edges (methods run: r²SCAN+U) used 4.7 vCPU-hours.", "A calculation may also rest on runs that weren't added for it."]}}